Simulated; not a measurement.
{"material": "Pm-3m MgPd(110) on Pnma Cr₃C(010)", "family": "joints between two conductors", "design": {"substrate": "Cr3C", "film": "MgPd", "fit": 1}, "method": "One abrupt interface between two stoichiometric slabs in vacuum, at 0 K, with the film strained to the substrate. Indices are on the axes of each space group's standard setting. Each crystal was relaxed beforehand in r²SCAN+rVV10 in VASP. The learned potential PET-MAD ranked its faces and endings, and with D3 chose the arrangement, and but for magnetic metals and some other magnets set the film's thinning and inner displacements and each slab's far face, which DFT holds as they are. r²SCAN+rVV10 in our DFT code (PAW, 480 eV, dipole correction) relaxed up to 6 Å on each side of the interface, and the same atoms of each slab alone, for up to three pairs of endings. The values are those of the pair with the highest work of separation less the cost of its two cuts, which is the potential's less what the bare slabs gain in DFT.", "check_against_measurements": {"summary": "The works were compared with published values for 30 pairs. The 6 pairs of solid elements, whose values rest on estimated surface energies, were 0.27 J/m² off (root mean square), but the 24 of a metal on a carbide, nitride or boride, mostly measured as liquid drops and then raised by 28% (the median by which the solid metals' calculated surface energies exceed their liquids' measured surface tensions), were 1.3 J/m² too high on average, and their differences hardly beat predicting none (1.15 against 1.26 J/m²). The work functions of 41 faces, nearly all of elements, were 0.31 eV off, and 0.11 eV too low on average. Works between other compounds, and the distance, are unchecked. About a fifth of the library was added after this comparison: most of its magnets, ordered alloys and semimetals, every crystal of over 24 atoms, and those with Pr, Nd or a noble gas.", "properties": {"work of separation": {"bar": "missed, with an error in a change of 1.18 J/m², against a bar of 0.45 and 1.44 for predicting no change", "least_change_taken_as_resolved": "1.45 J/m²"}, "contact potential": {"bar": "missed, with an error in a change of 0.41 eV, against a bar of 0.30 and 0.82 for predicting no change", "least_change_taken_as_resolved": "0.45 eV"}}}, "warnings": ["Nothing tests how far the two crystals would react in time, or whether this interface could be grown. Other faces, endings or oxygen contents can give very different values."], "substrate": {"formula": "Cr3C", "space_group": "Pnma", "lattice_lengths_A": [5.187, 6.558, 4.47], "face": "(010)", "cells_in_the_ending": 1, "outer_planes_before_relaxing": "Cr₂, Cr₂ at 0.7 Å, Cr₂C₂ at 2.0 Å", "on_the_relaxed_bare_face": "each element's outermost atom lies at a depth of 0.0 Å for Cr and 1.9 Å for C", "bare_work_function_eV": 4.73}, "film": {"formula": "MgPd", "space_group": "Pm-3m", "lattice_lengths_A": [3.142, 3.142, 3.142], "face": "(110)", "cells_in_the_ending": 1, "outer_planes_before_relaxing": "MgPd, MgPd at 2.2 Å", "on_the_relaxed_bare_face": "each element's outermost atom lies at a depth of 0.0 Å for Mg and 0.3 Å for Pd", "note": "The lattice lengths are the unstrained crystal's, and the bare levels the strained film's.", "bare_work_function_eV": 4.24}, "fit": "5 cells of MgPd(110) on 3 of Cr₃C(010), with [1-10] along [001], in 69.6 Å² and 156 atoms; the film is strained by +0.6% and −1.0% in the plane and +0.5% along its normal", "values": {"work_of_separation_J_per_m2": 3.54, "shortest_distance_across_A": 2.42, "contact_potential_eV": -0.49}, "standard_errors": {}, "definitions": {"work_of_separation_J_per_m2": "The energy to part the interface into two relaxed slabs, with the film still strained.", "shortest_distance_across_A": "The shortest distance between an atom of the substrate and one of the film.", "contact_potential_eV": "The film's work function less the substrate's, on the bare faces that join."}, "search": ["the learned potential PET-MAD, with D3's dispersion, relaxed 30 placings of 3 pairs of endings, and has a work of separation of 3.68 J/m² for this one", "Cr₃C ends, before relaxing and in one cell of its face, in Cr₂, Cr₂ at 0.7 Å, Cr₂C₂ at 2.0 Å", "MgPd ends, before relaxing and in one cell of its face, in MgPd, MgPd at 2.2 Å"], "other_endings": ["in the same DFT with Cr₃C ending in Cr₂, Cr₂C₂ at 1.3 Å, Cr₂ at 2.6 Å, which ranks 0.50 J/m² behind: contact potential −0.07 eV and work of separation 3.30 J/m², with a bare work function of 4.31 eV for Cr₃C and Pd–Cr nearest across (its joined cell's furthest atom, of Mg, moved 0.26 Å)", "in the same DFT with Cr₃C ending in Cr₂C₂, Cr₂ at 1.3 Å, Cr₂ at 2.0 Å, which ranks 0.96 J/m² behind: contact potential +0.24 eV and work of separation 2.62 J/m², with a bare work function of 4.00 eV for Cr₃C and Mg–C nearest across (its joined cell's furthest atom, of Mg, moved 0.28 Å)"], "bonding": "shortest distance across 2.42 Å (Pd–Cr, the film's atom first); contacts within 1.17 times their covalent radii and 0.7 Å of both atoms' shortest: Pd–Cr 15.8 per nm² at 2.42–3.25 Å, Mg–Cr 24.4 per nm² at 2.76–3.23 Å", "structure": {"cell_A": [[4.47, 0.0, 0.0], [0.0, 15.561, 0.0], [0.0, 0.0, 38.4]], "symbols": "Cr Cr C C Cr Cr Cr Cr Cr Cr C C Cr Cr Cr Cr Cr Cr C C Cr Cr Cr Cr Cr Cr C C Cr Cr Cr Cr Cr Cr C C Cr Cr Cr Cr Cr Cr C C Cr Cr Cr Cr Cr Cr C C Cr Cr Cr Cr Cr Cr C C Cr Cr Cr Cr Cr Cr C C Cr Cr Cr Cr Cr Cr C C Cr Cr Cr Cr Cr Cr C C Cr Cr Cr Cr Cr Cr C C Cr Cr Cr Cr Mg Pd Mg Pd Mg Pd Mg Pd Mg Pd Mg Pd Mg Pd Mg Pd Mg Pd Mg Pd Mg Pd Mg Pd Mg Pd Mg Pd Mg Pd Mg Pd Mg Pd Mg Pd Mg Pd Mg Pd Mg Pd Mg Pd Mg Pd Mg Pd Mg Pd Mg Pd Mg Pd Mg Pd Mg Pd Mg Pd", "substrate_atoms": 96, "positions_from_the_learned_potential_A": [[3.82, 5.1, 6.76], [2.88, 2.51, 6.77], [0.19, 3.29, 6.79], [2.04, 0.69, 6.79], [0.68, 1.66, 7.78], [1.55, 4.25, 7.78], [3.76, 3.51, 8.66], [2.95, 0.91, 8.66], [0.71, 0.16, 9.86], [1.53, 2.75, 9.86], [4.18, 1.93, 9.9], [2.53, 4.52, 9.9], [2.95, 0.9, 11.17], [3.76, 3.5, 11.17], [1.52, 4.28, 11.89], [0.71, 1.69, 11.89], [3.78, 5.06, 13.17], [2.92, 2.46, 13.17], [0.32, 3.25, 13.17], [1.92, 0.65, 13.17], [0.67, 1.68, 14.43], [1.56, 4.27, 14.42], [3.79, 3.55, 15.26], [2.9, 0.95, 15.25], [0.69, 0.18, 16.5], [1.54, 2.8, 16.5], [4.14, 1.97, 16.5], [2.54, 4.6, 16.5], [2.98, 0.84, 17.76], [3.67, 3.49, 17.81], [1.34, 4.6, 18.38], [0.89, 1.87, 18.36], [3.82, 10.29, 6.76], [2.88, 7.69, 6.77], [0.19, 8.47, 6.79], [2.04, 5.88, 6.79], [0.68, 6.84, 7.78], [1.55, 9.43, 7.78], [3.76, 8.69, 8.66], [2.95, 6.1, 8.66], [0.71, 5.34, 9.86], [1.53, 7.94, 9.86], [4.18, 7.11, 9.9], [2.53, 9.71, 9.9], [2.95, 6.09, 11.17], [3.76, 8.68, 11.17], [1.52, 9.47, 11.89], [0.71, 6.88, 11.89], [3.78, 10.24, 13.17], [2.92, 7.65, 13.17], [0.32, 8.43, 13.17], [1.92, 5.84, 13.17], [0.68, 6.86, 14.41], [1.56, 9.45, 14.38], [3.81, 8.72, 15.17], [2.9, 6.14, 15.23], [0.64, 5.39, 16.47], [1.56, 7.95, 16.41], [4.14, 7.21, 16.45], [2.55, 9.72, 16.31], [2.93, 6.2, 17.76], [3.86, 8.88, 17.72], [1.77, 9.38, 18.26], [0.52, 7.02, 18.43], [3.82, 15.47, 6.76], [2.88, 12.88, 6.77], [0.19, 13.66, 6.79], [2.04, 11.07, 6.79], [0.68, 12.03, 7.78], [1.55, 14.62, 7.78], [3.76, 13.88, 8.66], [2.95, 11.28, 8.66], [0.71, 10.53, 9.86], [1.53, 13.13, 9.86], [4.18, 12.3, 9.9], [2.53, 14.89, 9.9], [2.95, 11.28, 11.17], [3.76, 13.87, 11.17], [1.52, 14.66, 11.89], [0.71, 12.06, 11.89], [3.78, 15.43, 13.17], [2.92, 12.84, 13.17], [0.32, 13.62, 13.17], [1.92, 11.03, 13.17], [0.69, 12.07, 14.4], [1.56, 14.64, 14.43], [3.78, 13.91, 15.2], [2.91, 11.33, 15.13], [0.7, 10.53, 16.35], [1.51, 13.13, 16.5], [4.17, 12.3, 16.35], [2.55, 14.89, 16.46], [2.87, 11.31, 17.54], [3.76, 13.77, 17.7], [1.33, 14.67, 18.31], [0.52, 11.7, 18.32], [0.83, 11.18, 31.64], [3.06, 12.74, 31.41], [3.07, 11.18, 29.31], [0.83, 12.74, 29.34], [0.83, 11.18, 27.11], [3.07, 12.74, 27.11], [3.06, 11.19, 24.86], [0.82, 12.73, 24.89], [0.79, 11.19, 22.6], [3.04, 12.76, 22.62], [2.95, 11.18, 20.32], [0.79, 12.93, 20.45], [0.83, 14.3, 31.64], [3.06, 0.29, 31.41], [3.07, 14.29, 29.31], [0.83, 0.29, 29.34], [0.83, 14.29, 27.11], [3.07, 0.29, 27.11], [3.06, 14.29, 24.88], [0.83, 0.28, 24.93], [0.83, 14.32, 22.72], [3.07, 0.32, 22.67], [3.14, 14.41, 20.39], [0.9, 0.38, 20.54], [0.83, 1.85, 31.64], [3.06, 3.4, 31.41], [3.07, 1.84, 29.31], [0.83, 3.4, 29.34], [0.83, 1.84, 27.11], [3.07, 3.4, 27.11], [3.07, 1.84, 24.9], [0.84, 3.38, 24.95], [0.84, 1.84, 22.75], [3.07, 3.39, 22.69], [3.1, 1.93, 20.35], [0.84, 3.38, 20.57], [0.83, 4.96, 31.64], [3.06, 6.51, 31.41], [3.07, 4.96, 29.31], [0.83, 6.51, 29.34], [0.83, 4.96, 27.11], [3.07, 6.51, 27.11], [3.08, 4.95, 24.92], [0.84, 6.53, 24.93], [0.85, 4.9, 22.81], [3.11, 6.49, 22.72], [3.25, 4.96, 20.36], [0.99, 6.36, 20.7], [0.83, 8.07, 31.64], [3.06, 9.63, 31.41], [3.07, 8.07, 29.31], [0.83, 9.62, 29.34], [0.83, 8.07, 27.11], [3.07, 9.62, 27.11], [3.07, 8.09, 24.89], [0.82, 9.65, 24.89], [0.83, 8.08, 22.71], [3.02, 9.63, 22.64], [3.04, 7.96, 20.37], [0.67, 9.51, 20.43]], "relaxed_positions_A": [[3.82, 5.1, 6.76], [2.88, 2.51, 6.77], [0.19, 3.29, 6.79], [2.04, 0.69, 6.79], [0.68, 1.66, 7.78], [1.55, 4.25, 7.78], [3.76, 3.51, 8.66], [2.95, 0.91, 8.66], [0.71, 0.16, 9.86], [1.53, 2.75, 9.86], [4.18, 1.93, 9.9], [2.53, 4.52, 9.9], [2.95, 0.9, 11.17], [3.76, 3.5, 11.17], [1.52, 4.28, 11.89], [0.71, 1.69, 11.89], [3.78, 5.06, 13.17], [2.92, 2.46, 13.17], [0.32, 3.25, 13.17], [1.92, 0.65, 13.17], [0.7, 1.68, 14.45], [1.52, 4.28, 14.44], [3.73, 3.5, 15.26], [2.94, 0.92, 15.25], [0.7, 0.15, 16.51], [1.51, 2.77, 16.5], [4.13, 1.94, 16.53], [2.52, 4.56, 16.49], [2.96, 0.85, 17.78], [3.64, 3.5, 17.83], [1.3, 4.63, 18.4], [0.91, 1.87, 18.37], [3.82, 10.29, 6.76], [2.88, 7.69, 6.77], [0.19, 8.47, 6.79], [2.04, 5.88, 6.79], [0.68, 6.84, 7.78], [1.55, 9.43, 7.78], [3.76, 8.69, 8.66], [2.95, 6.1, 8.66], [0.71, 5.34, 9.86], [1.53, 7.94, 9.86], [4.18, 7.11, 9.9], [2.53, 9.71, 9.9], [2.95, 6.09, 11.17], [3.76, 8.68, 11.17], [1.52, 9.47, 11.89], [0.71, 6.88, 11.89], [3.78, 10.24, 13.17], [2.92, 7.65, 13.17], [0.32, 8.43, 13.17], [1.92, 5.84, 13.17], [0.72, 6.88, 14.43], [1.53, 9.46, 14.41], [3.77, 8.69, 15.16], [2.94, 6.1, 15.21], [0.64, 5.35, 16.43], [1.55, 7.93, 16.43], [4.15, 7.18, 16.43], [2.56, 9.71, 16.35], [2.93, 6.16, 17.74], [3.85, 8.81, 17.71], [1.76, 9.44, 18.3], [0.48, 6.92, 18.43], [3.82, 15.47, 6.76], [2.88, 12.88, 6.77], [0.19, 13.66, 6.79], [2.04, 11.07, 6.79], [0.68, 12.03, 7.78], [1.55, 14.62, 7.78], [3.76, 13.88, 8.66], [2.95, 11.28, 8.66], [0.71, 10.53, 9.86], [1.53, 13.13, 9.86], [4.18, 12.3, 9.9], [2.53, 14.89, 9.9], [2.95, 11.28, 11.17], [3.76, 13.87, 11.17], [1.52, 14.66, 11.89], [0.71, 12.06, 11.89], [3.78, 15.43, 13.17], [2.92, 12.84, 13.17], [0.32, 13.62, 13.17], [1.92, 11.03, 13.17], [0.72, 12.07, 14.42], [1.53, 14.66, 14.44], [3.76, 13.88, 15.2], [2.93, 11.29, 15.15], [0.7, 10.5, 16.38], [1.51, 13.11, 16.5], [4.2, 12.28, 16.36], [2.57, 14.88, 16.47], [2.85, 11.32, 17.57], [3.78, 13.75, 17.73], [1.38, 14.64, 18.32], [0.49, 11.68, 18.37], [0.85, 11.2, 31.73], [3.08, 12.75, 31.51], [3.09, 11.19, 29.4], [0.85, 12.75, 29.43], [0.86, 11.19, 27.21], [3.09, 12.75, 27.21], [3.07, 11.2, 24.93], [0.83, 12.74, 24.97], [0.79, 11.22, 22.65], [3.04, 12.78, 22.68], [2.95, 11.21, 20.38], [0.83, 12.94, 20.48], [0.85, 14.31, 31.73], [3.08, 0.3, 31.51], [3.09, 14.3, 29.4], [0.85, 0.3, 29.43], [0.86, 14.3, 27.21], [3.09, 0.3, 27.21], [3.08, 14.3, 24.95], [0.84, 0.29, 25.0], [0.84, 14.34, 22.76], [3.08, 0.33, 22.72], [3.16, 14.41, 20.43], [0.92, 0.38, 20.54], [0.85, 1.86, 31.73], [3.08, 3.41, 31.51], [3.09, 1.86, 29.4], [0.85, 3.41, 29.43], [0.86, 1.86, 27.21], [3.09, 3.41, 27.21], [3.08, 1.85, 24.96], [0.84, 3.39, 25.03], [0.85, 1.85, 22.79], [3.08, 3.4, 22.73], [3.13, 1.94, 20.37], [0.88, 3.39, 20.59], [0.85, 4.97, 31.73], [3.08, 6.53, 31.51], [3.09, 4.97, 29.4], [0.85, 6.52, 29.43], [0.86, 4.97, 27.21], [3.09, 6.52, 27.21], [3.09, 4.96, 24.98], [0.86, 6.53, 25.0], [0.86, 4.91, 22.85], [3.1, 6.5, 22.77], [3.24, 4.97, 20.38], [0.98, 6.4, 20.74], [0.85, 8.08, 31.73], [3.08, 9.64, 31.51], [3.09, 8.08, 29.4], [0.85, 9.64, 29.43], [0.86, 8.08, 27.21], [3.09, 9.64, 27.21], [3.08, 8.09, 24.96], [0.83, 9.66, 24.97], [0.83, 8.09, 22.77], [3.03, 9.64, 22.69], [3.04, 7.98, 20.39], [0.67, 9.54, 20.48]], "largest_force_eV_per_A": 0.064}, "run_times": ["structure search with the learned potential PET-MAD and D3 (156 atoms): 265 s on 16 vCPUs (AMD EPYC).", "r²SCAN+rVV10 relaxation of a slab in our DFT code, 7 runs (60 to 156 atoms): 58 to 724 s each on 16 vCPUs (AMD EPYC).", "r²SCAN+rVV10 single point of a slab in our DFT code, 7 runs (60 to 156 atoms): 51 to 387 s each on 16 vCPUs (AMD EPYC, Intel Xeon)."]}